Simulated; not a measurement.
{"formula": "CaYGa4", "space_group": "P6/mmm", "property": "electric field gradients and quadrupole couplings", "method": {"name": "r²SCAN", "program": "dft", "known_error": "In our tests on 74 crystals, 83 quadrupole couplings of various elements lay typically 10% from the measured ones, and within 25% four times in five, though small ones can be far off."}, "notes": ["The gradients are for atoms at rest. Vzz is the tensor's principal value of largest size. A coupling is the size of eQVzz/h, for the isotope's tabulated quadrupole moment Q (Stone, IAEA, INDC(NDS)-0833, 2021)."], "caution": "Some of these results are doubtful; see the notes after them.", "values": {"sites": {"Ca": {"Vzz_1e21_V_per_m2": -0.02}, "Y": {"Vzz_1e21_V_per_m2": 2.46, "asymmetry": 0.0}, "Ga": {"Vzz_1e21_V_per_m2": 2.54, "asymmetry": 0.0, "Vzz_axis": "along c", "isotope": "69Ga", "quadrupole_coupling_size_MHz": 10.5, "highest_NQR_line_MHz": 5.24}}}, "structure": {"cell": {"a": 4.198, "c": 8.594}, "sites": [["Ca", "1a", 0, 0, 0], ["Y", "1b", 0, 0, 0.5], ["Ga", "4h", "1/3", "2/3", 0.2632]], "relaxed_in": "r²SCAN", "starting_structure": "a calculated one from the Open Quantum Materials Database"}, "ground_state": {"method": "r²SCAN", "program": "dft", "energy_above_hull_meV_per_atom": 8, "magnetic_order": "none"}, "notes_on_the_results": {"notes": ["At Ga, a coarser mesh of k-points changes the gradient by 6%.", "By Löwdin's projections, Ga's p orbital along the axis of Vzz holds 0.88 electrons, and the two across it 0.79 each on average. These counts move charge from anions to cations, so they compare only between sites with like neighbours, and to about 0.03 electron. In our tests an imbalance of under 0.2 electron followed the gradient poorly.", "At Ca and Y, a coarser mesh of k-points may change the gradient by up to a quarter, or by 0.04 × 10²¹ V/m² where it is small.", "At Ca the asymmetry comes out as 0.00, and 43Ca's coupling and highest NQR line as 0.019 and 0.004 MHz. Only Vzz is given as a value, and it shows only that the gradient is near zero, since in a metal so small a one may be mostly the k-mesh's noise.", "The remaining notes are on the crystal's structure and ground state.", "The crystal's relaxation began in space group P-6m2 with 6 atoms in the primitive cell, and ended within 0.03 Å of the higher symmetry of space group P6/mmm."]}, "run_times": {"this_property": ["r²SCAN single point with electric field gradients (6 atoms, 4,000 k-points): 12 s on 16 vCPUs (Intel Xeon).", "r²SCAN single point with electric field gradients (6 atoms, 1,800 k-points): 19 s on 4 vCPUs (Intel Xeon).", "r²SCAN single point (6 atoms, 864 k-points): 13 s on 4 vCPUs (Intel Xeon).", "Together these used 5.3 vCPU-minutes."]}}